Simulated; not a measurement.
{"step": "AlHCl2* → AlCl2* + H*", "face": "θ-CuAl₂(101)", "about": "Part of a network of reactions for the thermal atomic layer deposition of CuAl2 on itself. The slab was cut from the crystal at rev-vdW-DF2's lattice (a = 6.044, c = 4.870 Å), and is 6.3 Å thick, with its lowest 42% of atoms held and Al and Cu outermost. In rev-vdW-DF2 its surface energy is 20% above that of the lowest face that was tried, (001), at chemical potentials midway between those of the film's equilibria with its two neighbouring solids. In rev-vdW-DF2's tests of this slab with Cl, CO and an adatom, a finer k-mesh than the energies' moved an energy of adsorption by up to 0.03 eV (2.5%), a wider cell (where the site was the same) by 0.01 eV (1.1%), and more held layers by 0.11 eV (10.4%), where the percentages are of those energies' mean size. By rev-vdW-DF2's static energies this ending would take up more Al even at the film's Al-poor limit, so a lone fragment here binds to a face that would probably be partly covered. The film is taken to be this form of the crystal, though it may grow in another, or be amorphous.", "method": "Plane-wave PAW DFT in our DFT code. rev-vdW-DF2 made the structures and vibrations, from starts that learned potentials proposed, and r²SCAN+rVV10, optB88-vdW and RPBE are single points on those structures. optB88-vdW is close kin to rev-vdW-DF2, so their agreement shows little, and RPBE has no dispersion, so it binds large fragments too weakly. A star marks what is adsorbed. Each fragment is alone in its cell on a clean face, where a film that grows is crowded and rough. Energies are electronic, with no zero-point energy unless they say so. The slab is Al48Cu24, with its lowest 30 atoms held, in a cell of 1.41 nm² by 22.5 Å, with a dipole correction. Its k-mesh is 2×2 shifted for structures and 3×3 shifted for energies, which are extrapolated from a Gaussian smearing of 0.2 eV. Each energy had a search for lower electronic states. rev-vdW-DF2's also tested for a magnet, and the other methods have spin only where it found one. Wavenumbers are with the slab held still, so by the reduced mass the stretch of a bond to one of its atoms is too low, by up to about half where that atom is much the lighter. Reactants and products are each at their lowest found, and apart, from runs that aren't among those timed here. Free molecules and solids were relaxed in rev-vdW-DF2 too, in cells and meshes of their own, and each method has one cutoff for them and the slab. Atoms count as bonded within 1.22 times the sum of their covalent radii plus 0.1 Å, and hollows of different stacking aren't told apart.", "search": "The learned potential PET-MAD began 18 scans and 40 guesses with the bonds half made, and refined the lowest, which it also tried at 24 other places. Another learned potential climbed from 32 copies of the lowest tops. DFT tried 4 of the lowest paths, and a lower one may exist. Moves between sites and conformers are taken to be faster than the step. One calculator jumped between all these structures, which is the likely cause of any warning on its trajectory's energy.", "known_errors": ["Against 15 barriers of small molecules on Ru, Rh, Ir and NiAl, derived from measurements (three are those of functionals that match molecular beams, one of them RPBE), the mean absolute error was 0.41 eV (46% of the mean size) in rev-vdW-DF2, 0.50 (55%) in r²SCAN+rVV10, 0.35 (39%) in optB88-vdW and 0.16 (18%) in RPBE. On average rev-vdW-DF2 put the 7 from the gas 0.56 eV (77%) too low, the 5 splittings on the surface 0.29 eV (31%) too low and the 3 recombinations 0.28 eV (22%) too high. In rev-vdW-DF2, 29 differences between them of over 0.2 eV (0.87 on average) were 58% off, and 86% had the right sign. So rev-vdW-DF2 missed our pass mark (0.2 eV and 25%, with differences under 50% off and 85% right in sign). RPBE met it. Trends between faces are barely tested. No measured case had a halogen, a precursor or a large ligand, or was on Mo or a silicide.", "In all 26 whole reactions that were checked against tabulated enthalpies (of metal halides, carbonyls and RuO₄), all four methods put the way from the gaseous precursor to the film too far uphill, by a mean 1.6 to 1.9 eV a molecule (47% to 57% of the mean size). Their spread doesn't show this error, and how it's shared among the steps is unknown.", "A random 162 steps were searched again on PET-MAD alone, about three times as hard and from another seed. In rev-vdW-DF2 its top was over 0.1 eV lower (about 14% of a typical barrier) in 24, and that much higher in 11. Only 10 of the lower ones were converged saddles that lead to the products, and those were at most 0.5 eV lower.", "As a test of the program alone, VASP made r²SCAN+rVV10 single points on the same structures for 1099 steps of smaller fragments without spin. Its barriers differed from our DFT code's by a mean 0.004 eV (0.6% of their mean size), and by at most 0.03."], "outcome": "The top is a saddle that was converged on DFT's forces, with a negative curvature along its mode. DFT relaxations from its two sides gave the structures before and after it. Those could stop at 0.05 eV/Å, so either may be a shelf and no true minimum.", "top_above_the_reactants_eV": {"rev-vdW-DF2": 0.19, "r²SCAN+rVV10": 0.06, "optB88-vdW": 0.16, "RPBE": 0.11, "range": "0.13 eV, 100% of their mean size (0.13 eV without RPBE)"}, "top_above_the_free_molecule_eV": {"rev-vdW-DF2": -1.24, "r²SCAN+rVV10": -1.55, "optB88-vdW": -1.27, "RPBE": -0.66, "range": "0.89 eV, 75% of their mean size (0.31 eV without RPBE)", "signs": "agree"}, "reaction_energy_eV": {"rev-vdW-DF2": -0.14, "r²SCAN+rVV10": -0.29, "optB88-vdW": -0.11, "RPBE": -0.21, "range": "0.18 eV, 96% of their mean size (0.18 eV without RPBE)", "signs": "agree"}, "rates": {"about": "By transition-state theory, at kT/h over the highest in free energy of the top and the two sides, with no tunnelling, diffusion or count of equivalent paths. Where two fragments meet, a constant is per site, and is to be multiplied by both coverages. The adsorbate's atoms vibrate harmonically on a rigid slab, with imaginary modes and those under 50 cm⁻¹ raised to that, which understates the entropy of what is loosely bound.", "°C": [200, 300, 400], "forward": {"rev-vdW-DF2_zero_point_change_to_the_top_eV": -0.06, "rev-vdW-DF2_prefactor_over_the_top_at_300_°C_per_s": "2.1e+13", "log10_rate_constant_per_s": {"rev-vdW-DF2": [11.8, 12.2, 12.4], "r²SCAN+rVV10": [13.0, 13.1, 13.1], "optB88-vdW": [12.1, 12.4, 12.6], "RPBE": [12.7, 12.8, 13.0], "range": [1.2, 0.9, 0.7], "range_without_RPBE": [1.2, 0.9, 0.7]}}, "backward": {"rev-vdW-DF2_zero_point_change_to_the_top_eV": -0.03, "rev-vdW-DF2_prefactor_over_the_top_at_300_°C_per_s": "9.4e+12", "log10_rate_constant_per_s": {"rev-vdW-DF2": [9.7, 10.3, 10.7], "r²SCAN+rVV10": [9.3, 9.9, 10.4], "optB88-vdW": [10.3, 10.8, 11.2], "RPBE": [9.8, 10.4, 10.8], "range": [1.0, 0.9, 0.8], "range_without_RPBE": [1.0, 0.9, 0.8]}}, "from_the_gas": {"about": "Of an ideal gas that is trapped at every collision, and then either leaves or takes this step, on 15 sites a nm².", "collisions_per_site_and_s_at_10_Pa": [8100.0, 7400.0, 6800.0], "log10_chance_per_collision": {"rev-vdW-DF2": [0.0, 0.0, 0.0], "r²SCAN+rVV10": [0.0, 0.0, 0.0], "optB88-vdW": [0.0, 0.0, 0.0], "RPBE": [0.0, 0.0, 0.0], "range": [0.0, 0.0, 0.0], "range_without_RPBE": [0.0, 0.0, 0.0]}}}, "in_rev-vdW-DF2": {"apart": {"AlHCl2*": "Al to 1 Al and 1 Cu; Cl to 1 Al; H to 1 Al", "AlCl2*": "Al to 1 Al and 1 Cu; Cl to 1 Al", "H*": "H to 1 Al and 1 Cu"}, "along_the_path": {"before": {"eV_against_the_top_on_the_structures_mesh": -0.08, "parting_Al1–H4_Å": 1.87, "bonded": "Al to 1 Al and 1 Cu; H to 1 Al"}, "top": {"eV_against_the_top_on_the_structures_mesh": 0.0, "parting_Al1–H4_Å": 2.58, "bonded": "Al to 1 Al and 1 Cu; H to 1 Al"}, "after": {"eV_against_the_top_on_the_structures_mesh": -0.33, "parting_Al1–H4_Å": 4.29, "bonded": "Al to 1 Al and 1 Cu; H to 1 Al and 1 Cu"}}, "at_the_top": {"bonds_to_the_slab_Å": {"Al1–Cu(s)": [2.33], "Al1–Al(s)": [2.94], "H4–Al(s)": [1.63]}, "own_bonds_Å": {"Al1–Cl2": 2.13, "Al1–Cl3": 2.13}, "bader_charge_e": -0.29, "bader_charges_e": {"Al1": 2.03, "Cl2": -0.82, "Cl3": -0.81, "H4": -0.69}, "work_function_eV": {"clean": 4.6, "with_it": 5.16}, "d_band_centre_of_the_bonded_atoms_when_clean_eV": -3.3, "largest_move_of_a_slab_atom_Å": 0.12, "wavenumbers_cm-1": "206i 18 38 49 80 95 214 222 413 458 527 1672", "structure_Å": "Al1 0.00 0.00 1.91; Cl2 1.42 1.17 2.98; Cl3 -1.29 -1.22 3.07; H4 1.65 -1.94 1.47; Cu(s) -0.30 0.13 -0.40; Al(s) 1.33 -1.68 -0.11"}}, "notes": ["No barrier was sought between the gas and its adsorbed state."], "run_times": ["a search for a fragment's poses with the learned potential PET-MAD (76 atoms): 389 s on 16 vCPUs (AMD EPYC).", "a search for a step's saddles with the learned potential PET-MAD (76 atoms): 805 s on 16 vCPUs (Intel Xeon).", "rev-vdW-DF2 search for a saddle and its ends in our DFT code, with the learned potential PET-MAD choosing the steps, 2 runs (76 atoms): 275 to 996 s each on 16 vCPUs (Intel Xeon).", "rev-vdW-DF2 relaxation of a slab in our DFT code (72 atoms): 53 s on 16 vCPUs (Intel Xeon).", "rev-vdW-DF2 single point on a slab in our DFT code, with a search for lower electronic states, 3 runs (72 to 76 atoms): 18 to 295 s each on 16 vCPUs (AMD EPYC, Intel Xeon).", "r²SCAN+rVV10 single point on a slab in our DFT code, with a search for lower electronic states, 2 runs (72 to 76 atoms): 126 to 152 s each on 16 vCPUs (AMD EPYC, Intel Xeon).", "optB88-vdW single point on a slab in our DFT code, with a search for lower electronic states, 2 runs (72 to 76 atoms): 28 to 67 s each on 16 vCPUs (AMD EPYC, Intel Xeon).", "RPBE single point on a slab in our DFT code, with a search for lower electronic states, 2 runs (72 to 76 atoms): 21 to 38 s each on 16 vCPUs (AMD EPYC, Intel Xeon).", "searches for saddles and their ends with a learned potential, and not DFT (76 atoms): 12 s on one shared H100.", "rev-vdW-DF2 force constants of an adsorbate by finite differences in our DFT code (76 atoms): 213 s on 16 vCPUs (AMD EPYC)."]}